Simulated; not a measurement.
{"formula": "Pb3(BO3)2", "space_group": "C2/m", "property": "effective masses", "method": {"name": "r²SCAN+rVV10 without spin–orbit coupling or phonons, as the bare bands' conductivity masses, averaged over each edge's carriers at 300 K", "program": "The DFT code and BoltzTraP2 26.3.1", "known_error": "Without spin–orbit coupling, masses in compounds of Tl, Pb, Bi, Po or At can be far off, and in our tests on two lead chalcogenides were about four times the measured ones or more."}, "notes": ["The layers lie in the ab plane.", "A carrier's mass is the harmonic mean over directions.", "The distance to the next band is the least at one k-point, among the states within 0.1 eV of the edge.", "Spin–orbit coupling on its heavy atoms can change the masses markedly.", "Coordinates of k are in the reciprocal axes of the conventional cell.", "The remaining notes are on the crystal's structure and ground state.", "The gap in r²SCAN+rVV10 is typically 20 to 30% too narrow, by our tests.", "With spin–orbit coupling a gap in r²SCAN+rVV10 is usually too narrow, so it needn't be nearer the real one than the gap without."], "values": {"electron_mass_mₑ": 0.59, "electron_masses_by_direction_mₑ": {"at 13° from a": 0.46, "along b": 0.55, "at 13° from the normal to the ab plane": 0.94}, "electron_mass_within_layers_mₑ": 0.51, "electron_density_of_states_mass_mₑ": 1.5, "effective_density_of_conduction_states_at_300_K_per_cm3": 4.7e+19, "conduction_bottom_at": "near k = (0.45, 0.43, 0.23)", "distance_to_the_next_conduction_band_eV": 0.46, "hole_mass_mₑ": 1.2, "hole_masses_by_direction_mₑ": {"at 5° from c": 0.59, "along b": 1.7, "at 5° from the normal to the bc plane": 4.3}, "hole_mass_within_layers_mₑ": 2.3, "hole_density_of_states_mass_mₑ": 3.1, "effective_density_of_valence_states_at_300_K_per_cm3": 1.4e+20, "valence_top_at": "near k = (0.04, 0.76, −0.5)", "distance_to_the_next_valence_band_eV": 0.56}, "structure": {"cell": {"a": 6.275, "b": 5.405, "c": 9.612, "beta": 93.6}, "sites": [["Pb", "2a", 0, 0, 0], ["Pb", "4i", 0.2275, 0, 0.3556], ["B", "4i", 0.3186, 0, 0.7701], ["O", "4i", 0.413, 0, 0.6433], ["O", "8j", 0.2391, 0.2795, 0.1709]], "relaxed_in": "r²SCAN+rVV10", "starting_structure": "a calculated one from the Alexandria database"}, "ground_state": {"method": "r²SCAN+rVV10", "program": "dft", "energy_above_hull_meV_per_atom": 27, "magnetic_order": "none"}, "run_times": {"this_property": ["r²SCAN+rVV10 single point with band energies, 5 runs (11 atoms, 64 k-points): from 5 s to 8 s (both of those: bands at 320 k-points) on 16 vCPUs (AMD EPYC), summing to 34 s.", "r²SCAN+rVV10 single point with band energies (11 atoms, 64 k-points, bands at 2 k-points): 5 s on 4 vCPUs (AMD EPYC).", "BoltzTraP2, band interpolation and Boltzmann transport (11 atoms, 3 bands, 606 irreducible k-points): 8 s on 4 vCPUs (AMD EPYC).", "Together these used 9.9 vCPU-minutes."]}}